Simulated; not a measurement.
{"formula": "CaNbO4", "space_group": "P-1", "property": "barrier to an ion's migration", "of": {"ion": "Ca", "charge": 2, "mechanism": "vacancy", "path": "the easiest that leads in all three directions"}, "method": {"name": "r²SCAN in a supercell, on paths from nudged elastic bands in the learned potential PET-MAD", "program": "The DFT code, with UPET 0.3.1 and ASE 3.30 for the paths", "known_error": "For doubly charged ions in crystals without moments we have compared only four barriers with measurements, which plain r²SCAN missed by 0.1 to 0.3 eV, three of them too low."}, "notes": ["The barrier is the least energy, above the lowest form of one isolated vacancy, at which the hops that were found join into one network in three directions. The energy to make the vacancy, its binding to other defects, and zero-point motion are left out.", "The supercell has 72 atoms and repeats every 9.1 Å, with the crystal's lattice held. The vacancy is made by removing Ca²⁺, against a uniform background charge, so no polaron goes with it.", "The potential's own figures come from structures that the learned potential PET-MAD relaxed and DFT didn't. The potential was trained on r²SCAN, and has no notion of charge.", "The search follows a limited number of forms and hops, and can miss a lower path.", "Fixed settings of the search for hops, unless a run says otherwise: BFGS relaxes the defect's forms to 0.015 eV/Å or for 150 steps, whichever comes first. Each hop is first relaxed halfway along, in up to 5 of the roomiest ways past the atoms in between. Only hops that may bear on a barrier, and a few more, get a band, by one of those ways. Another way gets one only if its middle lies below that band's top, so a lower way can be missed. A band starts with 5 to 9 images between its ends, and has springs of 1 eV/Å² and the improved tangent. FIRE moves it to 0.3 eV/Å or for 25 steps, and then, with its top image climbing and looser limits for the others, to 0.04 eV/Å or for 80 steps. A band that passes a resting place is split there. A top image that hasn't settled is then moved on its own, by BFGS. A hop is given up if its ends relax to other places, if over 0.12 eV/Å is left on its top image, or if an atom jumps over 2.2 Å between images. In a larger cell BFGS relaxes each form and saddle to 0.01 eV/Å or for 110 steps, with a saddle kept from moving along its unstable mode, or along its band if none is found. It counts as lost there if its fastest atom's distance to one of its 4 nearest neighbours changes by over 0.3 Å. Any band still running 120 minutes into the search is stopped, and so is any relaxation at 180 minutes.", "Fixed settings of the denser bands in PET-MAD: up to 12 hops that still have no saddle, and may decide the easiest path or the barrier that was asked for, get such bands from two starts, and keep the lower. Those have 7 to 35 images between their ends, whatever number the run has set, and springs of 5 eV/Å². FIRE moves them whole for up to 250 steps, and only then do their top images climb, by BFGS. They are given up 220 minutes into the search, and in this potential the search's other two limits on time are 180 minutes longer than usual.", "Fixed settings of DFT's correction of a hop: it takes up to 10 quasi-Newton steps, which start from the potential's force constants and move no atom over 0.2 Å. They end once the next is predicted to change the energy by under 0.02 eV, or 0.06 after the last that is allowed, and that change is added. A saddle whose first forces reach 0.15 eV/Å (rms) is also tested by a step off it, if any step is left.", "The remaining notes are on the crystal's structure and ground state.", "In a wide-gap oxide of Ti, V, Nb, Ta, Mo or W, the gap in r²SCAN is typically 0 to 15% below the measured edge of absorption, by our tests."], "caution": "Some of these results are doubtful; see the notes after them.", "values": {"barrier_in_all_three_directions_eV": 2.12, "hops_calculated_in_DFT": [{"between": "two Ca sites", "length_Å": 3.84, "saddle_above_the_lowest_form_eV": 2.12}, {"between": "two Ca sites", "length_Å": 3.87, "saddle_above_the_lowest_form_eV": 2.26}], "neighbours_of_the_moving_ion": {"at_the_limiting_saddle": "3 O at 2.12 to 2.26 Å, 3 more O at 2.51 to 2.73 Å and 2 Nb at 3.01 to 3.10 Å", "nearest_other_atom_there": "Ca at 3.28 Å", "nearest_O_there_had_they_not_moved": "1.73 to 2.05 Å", "nearest_O_when_it_is_on_its_lattice_site": "7 at 2.32 to 2.60 Å"}, "by_the_learned_potential_alone": {"barrier_in_all_three_directions_without_size_correction_eV": 2.15, "energies_along_the_limiting_hop_without_size_correction_eV": [0.0, 0.17, 0.96, 1.83, 2.15, 1.98, 1.61, 1.22, 0.85, 0.22, 0.02], "limiting_hop_bows_by_Å": 1.2}}, "structure": {"cell": {"a": 5.289, "b": 5.408, "c": 6.408, "alpha": 70.84, "beta": 78.31, "gamma": 83.44}, "sites": [["Ca", "2i", 0.2029, 0.4249, 0.235], ["Nb", "2i", 0.2723, 0.0827, 0.8496], ["O", "2i", 0.0158, 0.8058, 0.9269], ["O", "2i", 0.1766, 0.3476, 0.6175], ["O", "2i", 0.4873, 0.0544, 0.3848], ["O", "2i", 0.4966, 0.7532, 0.041]], "relaxed_in": "r²SCAN", "starting_structure": "a calculated one from the Alexandria database"}, "ground_state": {"method": "r²SCAN", "program": "dft", "energy_above_hull_meV_per_atom": 67, "magnetic_order": "none"}, "notes_on_the_results": {"notes": ["The path also needs 3 other kinds of hop, with lower saddles, which this calculation left to the potential.", "The barrier isn't corrected for the strain between the defect and its periodic copies, which is often worth 0.1 eV. The potential's correction, from a cell of 288 atoms (15.9 Å), wasn't applied, since not every form and saddle could be followed into that cell.", "On the potential's vacancy and saddle, r²SCAN found forces of 0.44 eV/Å (rms). Relaxing them in r²SCAN moved atoms by up to 0.09 Å. That took 2 steps for the vacancy and 3 steps for the saddle.", "Of 9 candidate hops, the potential has a finished band for 7. With no correction for the cell's size, it has the limiting hop's top at 2.15 eV. The lowest hops that this calculation left to the potential are one of 5.13 Å, with its top at 1.10 eV; one of 3.91 Å, at 1.50 eV; one of 5.29 Å along a, at 1.70 eV. Those with no finished band include one of 5.77 Å, whose roughly relaxed middle lies at 3.29 eV.", "The easiest path, which crosses the crystal along [110], takes 1.53 eV with a size correction, by a calculation that rests partly on structures which only the potential relaxed.", "In the supercell the potential has 1.50 eV for the saddle that limits its own easiest path, and on the same structures, with no atom moved, a second potential, PET-OMat, has 1.50 eV."]}, "run_times": {"this_property": ["The learned potential PET-MAD, relaxations and nudged elastic bands for a vacancy's hops, then single points of the smaller cell in PET-OMat (71 atoms, at least 7 paths, minima and saddles relaxed again with 287 atoms): 16 min on 16 vCPUs (Intel Xeon).", "The learned potential PET-MAD, finite-difference Hessian to precondition DFT's steps, 3 runs (71 atoms): 50 to 59 s each on 4 vCPUs, summing to 2.8 min.", "r²SCAN single point, 13 runs (71 atoms, 1 k-point, charged cell): 12 to 35 s each on 4 vCPUs, summing to 4.6 min.", "Together these used 4.7 vCPU-hours."]}}